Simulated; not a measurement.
{"formula": "TlCrS2", "space_group": "R3m", "property": "magnetic ground state among collinear orders", "method": {"name": "r²SCAN", "program": "dft", "known_error": "On insulators without a U in our tests, it told rightly whether a magnet has a net moment or is an antiferromagnet in 124 of 135, missed measured ordered moments by 0.4 μB on average, and gave an order to 9 of 22 that really have none. Its competing phases and elements may have used one too. Put on one zero, their energies agreed within 0.13 meV per atom in nine of ten, but about one magnetic run in fifty ended in another state."}, "notes": ["The moments are spins alone, and a site's is that within a sphere whose radius is about 0.4 of its atom's shortest bond.", "A label such as S1 counts that element's sites, in the structure's order.", "The values with spin–orbit coupling rest on a further run, with no atom moved and the spins started along c. All the others leave it out."], "caution": "Some of these results are doubtful; see the notes after them.", "values": {"magnetic_order": "ferromagnetic", "kind_of_order_is_decided_in_this_method": false, "net_moment_μB_per_formula_unit": 3.0, "magnetisation_T": 0.42, "site_moments_μB": {"Cr": 2.82, "S1": -0.06, "S2": -0.07}, "with_spin_orbit": {"sizes_of_spin_moments_μB": {"Cr": 2.82}, "net_spin_moment_μB_per_formula_unit": 3.0}, "without_it_on_the_same_k_points": {"sizes_of_spin_moments_μB": {"Cr": 2.82}, "net_spin_moment_μB_per_formula_unit": 3.0}, "list_of_orders": [{"order": "parallel spins", "energy_meV_per_magnetic_atom": 0}, {"order": "spins opposed in none of the Cr–Cr pairs at 3.60 Å, none at 6.23 Å and all at 7.68 Å", "energy_meV_per_magnetic_atom": 0.9}, {"order": "spins opposed in 1/3 of the Cr–Cr pairs at 3.60 Å, 2/3 at 6.23 Å and 1/6 at 7.68 Å", "energy_meV_per_magnetic_atom": 13.5}, {"order": "spins opposed in 2/3 of the Cr–Cr pairs at 3.60 Å, 1/3 at 6.23 Å and 1/3 at 7.68 Å", "energy_meV_per_magnetic_atom": 32}]}, "measured": ["The measured magnetic order is ferromagnetic (quoted by Damay et al., arXiv:1009.2616, 2010).", "A real order can be non-collinear, or repeat over a longer distance than any of the few arrangements that are calculated.", "Measured on TlCrS2 (phase not stated): saturation moment per atom 0.497 μB (powder, 3 K)."], "structure": {"cell": {"a": 3.598, "c": 22.183}, "sites": [["Tl", "3a", 0, 0, 0], ["Cr", "3a", 0, 0, 0.167], ["S", "3a", 0, 0, 0.5575], ["S", "3a", 0, 0, 0.7757]], "relaxed_in": "r²SCAN", "starting_structure": "a measured one from the Crystallography Open Database"}, "ground_state": {"method": "r²SCAN", "program": "dft", "energy_above_hull_meV_per_atom": 10}, "notes_on_the_results": {"notes": ["By their coarse meshes of k-points, the list's energies can be several meV off.", "The magnetic order is undecided, since the lowest states are too close to rank with confidence. One of them has opposed spins and no net moment, and the values are for another.", "This is the lowest state found from seven collinear starts. The list's distances and energies, per Cr, are from rougher runs with fewer k-points, on the structure relaxed from parallel spins. With the two compared states relaxed and with the full k-points, the best other state lies 0.9 meV per Cr higher. The gap depends on the order: in r²SCAN and on the same k-points, another state, with opposed spins and no net moment, has a gap that is 0.21 eV wider. The list leaves out further states, from +36 up.", "Calculated moments can open a gap as narrow as this crystal's in one that is really a metal, as r²SCAN's do in TaSe₂, though a real gap may also be wider."]}}